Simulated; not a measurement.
{"material": "amorphous Al₀.₆Si₀.₄O₁.₂₄N₀.₃₁ on 4H-SiC", "family": "amorphous insulators on GaN and silicon carbide", "design": {"channel": "4H-SiC", "host": "Al", "guest": "Si", "share": 0.4, "nitrogen": 0.2}, "what": "one cell of amorphous Al₀.₆Si₀.₄O₁.₂₄N₀.₃₁", "formula": "Al29N15O59Si19", "method": "Quenched from the melt with the learned potential PET-MAD, which also gave the vibrations, and relaxed with its cell in r²SCAN (our DFT code). The gap with vibrations is from one snapshot, so its difference from the gap at rest is noisy. A gap is at Γ. It passes over one filled level for every 20 anions, and up to as many empty ones that are spread over fewer than ten atoms. The optical permittivity is from r²SCAN in VASP.", "check_against_measurements": {"summary": "Barriers for holes were compared with 18 photoemission values from three groups, mostly of simple oxides on GaN. A change of insulator within one group's values was 0.63 eV off, against 1.03 eV for predicting no change, but among the metal oxides alone it was hardly better than predicting no change. Barriers for electrons failed the same check (1.6 eV off, no better than no change), and oxynitrides, the interface's own dipole and the other properties are unchecked.", "properties": {"barrier for holes": {"bar": "missed, with an error in a change of 0.63 eV, where 0.5 was allowed and predicting no change gives 1.03", "least_change_taken_as_resolved": "0.65 eV"}}, "failed": {"barrier for electrons": "an error in a change of 1.63 eV, against a bar of 0.50 and 1.60 for predicting no change"}}, "known_limit": "Against 12 measured cases on GaN and SiC, ten of this method's conduction edges were within about 0.8 eV, as often high as low. MgO's was about 3 eV too low, and that of an oxide of Al and Ti 1.5 eV too high. So a change in the barrier for electrons between insulators was no better than predicting none.", "caveats": ["By our own rule, a cell is partly crystallised if its cations' strongest Bragg peak is over half a perfect crystal's. Glassy ones have 0.15 to 0.4 of it, and some lie between.", "The hybrid's gaps of these glasses can miss those of real films by about 2 eV either way. Silica's is 9.9 eV against a measured 8.9 (Afanas'ev and Stesmans, 2000), and MgO's barriers on GaN are 2.3 eV for holes and 0.1 for electrons, against a measured 1.2 and 2.8 (Supardan and colleagues, 2019)."], "quench_ps": 13.8, "partly_crystallised": false, "density_g_cm3": 2.69, "optical_permittivity_zz": 2.739, "gap_ev": {"r2scan": 3.711, "hse06": 4.672, "dielectric_dependent_pbe0": 6.476, "dielectric_dependent_pbe0_with_vibrations": 5.942}, "cations": {"Al": {"anions_around": 4.414, "median_bond_angstrom": 1.826}, "Si": {"anions_around": 3.947, "median_bond_angstrom": 1.655}}, "largest_force_left_ev_angstrom": 0.056, "structure_from_learned_potential": {"lattice_angstrom": [[11.514, 0.0, 0.0], [0.0, 11.514, 0.0], [0.0, 0.0, 11.514]], "sites_fractional": [["O", 0.4796, 0.8212, 0.305], ["O", 0.6792, 0.2554, 0.3126], ["N", 0.6904, 0.3795, 0.5012], ["O", 0.9086, 0.7057, 0.8948], ["Al", 0.7471, 0.2345, 0.4551], ["O", 0.8856, 0.6955, 0.2884], ["O", 0.8416, 0.312, 0.1026], ["Al", 0.5974, 0.3445, 0.621], ["Al", 0.7529, 0.6204, 0.2405], ["Si", 0.198, 0.2382, 0.6805], ["O", 0.5023, 0.4516, 0.68], ["O", 0.2133, 0.867, 0.6407], ["O", 0.4197, 0.9897, 0.4788], ["Al", 0.6994, 0.7948, 0.606], ["O", 0.9374, 0.6, 0.0909], ["Al", 0.0456, 0.4295, 0.7652], ["O", 0.6724, 0.744, 0.214], ["Si", 0.1342, 0.1911, 0.2348], ["O", 0.4149, 0.0574, 0.9726], ["Al", 0.8987, 0.7625, 0.4297], ["O", 0.7098, 0.4875, 0.1603], ["O", 0.7653, 0.8435, 0.4745], ["O", 0.0603, 0.4921, 0.631], ["Al", 0.7841, 0.4131, 0.786], ["O", 0.5356, 0.6366, 0.8224], ["N", 0.0194, 0.8757, 0.4477], ["Al", 0.2852, 0.0589, 0.0642], ["O", 0.8179, 0.912, 0.903], ["O", 0.506, 0.23, 0.5507], ["N", 0.0705, 0.1986, 0.6166], ["Al", 0.2827, 0.8231, 0.976], ["Al", 0.3163, 0.0822, 0.3575], ["O", 0.3019, 0.2151, 0.4406], ["O", 0.8896, 0.2139, 0.4764], ["Al", 0.558, 0.024, 0.0093], ["Si", 0.0081, 0.9905, 0.3529], ["O", 0.7287, 0.5144, 0.6886], ["N", 0.043, 0.5394, 0.8747], ["Al", 0.5521, 0.7726, 0.9723], ["O", 0.2853, 0.7526, 0.4541], ["Si", 0.5844, 0.9803, 0.7748], ["Si", 0.3251, 0.4362, 0.0294], ["N", 0.6323, 0.3321, 0.9878], ["O", 0.624, 0.6635, 0.5725], ["Si", 0.1286, 0.4256, 0.3406], ["O", 0.8724, 0.0988, 0.7806], ["Si", 0.7484, 0.4063, 0.0485], ["O", 0.6718, 0.0925, 0.4837], ["Al", 0.6029, 0.2371, 0.8601], ["O", 0.4792, 0.0579, 0.721], ["Al", 0.3921, 0.3814, 0.7667], ["Al", 0.3405, 0.0768, 0.8332], ["O", 0.2531, 0.5006, 0.3612], ["O", 0.2662, 0.937, 0.3253], ["O", 0.0425, 0.7157, 0.6713], ["N", 0.2481, 0.9107, 0.0944], ["Al", 0.7429, 0.546, 0.5226], ["Al", 0.21, 0.6527, 0.3638], ["O", 0.0604, 0.9513, 0.2261], ["O", 0.871, 0.0198, 0.3377], ["O", 0.6249, 0.9327, 0.6445], ["O", 0.9778, 0.24, 0.9218], ["O", 0.5516, 0.8844, 0.8675], ["O", 0.0684, 0.3523, 0.4397], ["Al", 0.6033, 0.1271, 0.2647], ["Si", 0.9245, 0.5653, 0.957], ["O", 0.1954, 0.3272, 0.2578], ["N", 0.1491, 0.7306, 0.2399], ["O", 0.3264, 0.6897, 0.7532], ["Si", 0.9245, 0.2103, 0.0514], ["Si", 0.0288, 0.2208, 0.4787], ["O", 0.263, 0.1277, 0.2065], ["Al", 0.1303, 0.2459, 0.9624], ["Al", 0.6378, 0.4075, 0.3491], ["Al", 0.014, 0.6459, 0.2135], ["N", 0.0554, 0.2004, 0.1155], ["O", 0.3164, 0.913, 0.8403], ["O", 0.2678, 0.1247, 0.7126], ["N", 0.8092, 0.4762, 0.9327], ["O", 0.4686, 0.1493, 0.3358], ["O", 0.5604, 0.8893, 0.0895], ["O", 0.696, 0.7266, 0.9679], ["Al", 0.9714, 0.211, 0.7539], ["Si", 0.8053, 0.0505, 0.8924], ["O", 0.8401, 0.0998, 0.0206], ["Al", 0.5275, 0.0581, 0.5658], ["Si", 0.5888, 0.8511, 0.2264], ["O", 0.3049, 0.5241, 0.1366], ["N", 0.4004, 0.7182, 0.9811], ["O", 0.453, 0.2607, 0.8369], ["Si", 0.0092, 0.6083, 0.5785], ["O", 0.1623, 0.7775, 0.8684], ["N", 0.6534, 0.0778, 0.8735], ["N", 0.0831, 0.1293, 0.3659], ["O", 0.6941, 0.5505, 0.3664], ["N", 0.4172, 0.3473, 0.1128], ["O", 0.7528, 0.7664, 0.7422], ["O", 0.1252, 0.2949, 0.7974], ["O", 0.2871, 0.3477, 0.6647], ["Al", 0.3772, 0.8609, 0.4049], ["Al", 0.5925, 0.5811, 0.6977], ["Al", 0.1364, 0.8027, 0.5282], ["Si", 0.4342, 0.255, 0.4282], ["N", 0.5701, 0.1406, 0.116], ["O", 0.0436, 0.5128, 0.2806], ["O", 0.3683, 0.4922, 0.8911], ["O", 0.6788, 0.2992, 0.7447], ["N", 0.8764, 0.6325, 0.5252], ["O", 0.9123, 0.3524, 0.7378], ["O", 0.1017, 0.6529, 0.477], ["Al", 0.7477, 0.9786, 0.407], ["Al", 0.0473, 0.6874, 0.8202], ["O", 0.2153, 0.3647, 0.9925], ["O", 0.2206, 0.1245, 0.9415], ["Al", 0.3416, 0.4194, 0.2462], ["Si", 0.5334, 0.2738, 0.0764], ["Si", 0.1786, 0.873, 0.2165], ["Si", 0.4016, 0.6356, 0.8632], ["Si", 0.7859, 0.7784, 0.8761], ["Si", 0.2546, 0.815, 0.759], ["O", 0.6458, 0.9744, 0.2858], ["O", 0.4667, 0.3787, 0.3581]]}, "structure_after_r2scan": {"lattice_angstrom": [[11.522, -0.246, 0.018], [-0.246, 11.365, -0.115], [0.018, -0.115, 11.649]], "sites_fractional": [["O", 0.4643, 0.818, 0.2889], ["O", 0.6705, 0.2506, 0.3226], ["N", 0.6931, 0.3783, 0.5068], ["O", 0.907, 0.7062, 0.8903], ["Al", 0.7504, 0.2356, 0.4574], ["O", 0.884, 0.6905, 0.2871], ["O", 0.8354, 0.3142, 0.0972], ["Al", 0.6003, 0.3465, 0.627], ["Al", 0.7447, 0.6197, 0.2437], ["Si", 0.1994, 0.2355, 0.6786], ["O", 0.5103, 0.4523, 0.6905], ["O", 0.2185, 0.8695, 0.6411], ["O", 0.4537, 0.962, 0.4948], ["Al", 0.7016, 0.7933, 0.609], ["O", 0.9516, 0.6012, 0.0822], ["Al", 0.0492, 0.4307, 0.7578], ["O", 0.6689, 0.7456, 0.2245], ["Si", 0.1265, 0.1965, 0.2257], ["O", 0.4187, 0.0673, 0.9732], ["Al", 0.8986, 0.7608, 0.4288], ["O", 0.7142, 0.4977, 0.1485], ["O", 0.767, 0.8423, 0.4783], ["O", 0.0595, 0.4933, 0.6257], ["Al", 0.7889, 0.4087, 0.7824], ["O", 0.5319, 0.6425, 0.8264], ["N", 0.023, 0.876, 0.4482], ["Al", 0.2858, 0.0657, 0.0592], ["O", 0.8119, 0.9089, 0.8887], ["O", 0.5073, 0.2264, 0.5532], ["N", 0.0714, 0.1963, 0.6118], ["Al", 0.2827, 0.8273, 0.9727], ["Al", 0.2768, 0.0977, 0.3485], ["O", 0.2939, 0.2151, 0.4521], ["O", 0.8945, 0.2167, 0.4647], ["Al", 0.5576, 0.0236, 0.0135], ["Si", 0.0096, 0.9842, 0.3507], ["O", 0.7337, 0.51, 0.6904], ["N", 0.0439, 0.544, 0.865], ["Al", 0.5495, 0.7683, 0.9711], ["O", 0.2836, 0.7613, 0.4517], ["Si", 0.5872, 0.979, 0.7818], ["Si", 0.3287, 0.438, 0.0334], ["N", 0.6252, 0.3314, 0.9878], ["O", 0.6272, 0.6561, 0.5739], ["Si", 0.1313, 0.4296, 0.3389], ["O", 0.8726, 0.0966, 0.7786], ["Si", 0.7463, 0.4092, 0.0431], ["O", 0.6814, 0.0911, 0.4918], ["Al", 0.5972, 0.2349, 0.86], ["O", 0.4898, 0.0589, 0.724], ["Al", 0.3951, 0.3812, 0.7687], ["Al", 0.3488, 0.0925, 0.8326], ["O", 0.257, 0.5072, 0.3586], ["O", 0.2677, 0.9441, 0.3264], ["O", 0.0417, 0.7193, 0.6664], ["N", 0.2483, 0.9151, 0.0922], ["Al", 0.7402, 0.5445, 0.5233], ["Al", 0.2108, 0.6581, 0.3611], ["O", 0.0626, 0.9471, 0.2254], ["O", 0.8735, 0.0096, 0.3358], ["O", 0.6399, 0.9312, 0.6588], ["O", 0.9758, 0.2466, 0.9206], ["O", 0.549, 0.8848, 0.8737], ["O", 0.0772, 0.355, 0.4399], ["Al", 0.5884, 0.1218, 0.2727], ["Si", 0.9294, 0.5651, 0.9516], ["O", 0.1957, 0.3303, 0.2563], ["N", 0.1506, 0.7299, 0.2383], ["O", 0.3241, 0.691, 0.7531], ["Si", 0.9192, 0.2152, 0.0469], ["Si", 0.0332, 0.2225, 0.4762], ["O", 0.2529, 0.1345, 0.1981], ["Al", 0.1281, 0.2502, 0.96], ["Al", 0.6279, 0.3992, 0.3641], ["Al", 0.0133, 0.6425, 0.2126], ["N", 0.0471, 0.205, 0.1118], ["O", 0.3216, 0.9207, 0.8405], ["O", 0.2675, 0.124, 0.7137], ["N", 0.8114, 0.4733, 0.9274], ["O", 0.4514, 0.1381, 0.3425], ["O", 0.5639, 0.8877, 0.0901], ["O", 0.6934, 0.7242, 0.9724], ["Al", 0.9742, 0.2094, 0.7507], ["Si", 0.8036, 0.0495, 0.8893], ["O", 0.8418, 0.0951, 0.0171], ["Al", 0.5431, 0.0531, 0.5737], ["Si", 0.5832, 0.8494, 0.2256], ["O", 0.3206, 0.5286, 0.1411], ["N", 0.3937, 0.72, 0.9797], ["O", 0.4454, 0.2537, 0.8349], ["Si", 0.0089, 0.6081, 0.5737], ["O", 0.1621, 0.7839, 0.864], ["N", 0.6549, 0.0802, 0.8799], ["N", 0.0907, 0.1292, 0.3611], ["O", 0.687, 0.5438, 0.3656], ["N", 0.4133, 0.3425, 0.1134], ["O", 0.7358, 0.7429, 0.7467], ["O", 0.1241, 0.2936, 0.794], ["O", 0.2893, 0.3498, 0.6663], ["Al", 0.3817, 0.8683, 0.4016], ["Al", 0.609, 0.5906, 0.7109], ["Al", 0.1409, 0.8056, 0.5271], ["Si", 0.4294, 0.2455, 0.437], ["N", 0.5676, 0.141, 0.125], ["O", 0.0438, 0.5093, 0.2784], ["O", 0.3691, 0.49, 0.8923], ["O", 0.6774, 0.2932, 0.7461], ["N", 0.8767, 0.6304, 0.522], ["O", 0.9144, 0.3481, 0.7322], ["O", 0.1014, 0.6528, 0.4729], ["Al", 0.7478, 0.9757, 0.4078], ["Al", 0.0456, 0.6929, 0.8129], ["O", 0.2098, 0.3743, 0.9985], ["O", 0.2233, 0.1337, 0.9416], ["Al", 0.3454, 0.4207, 0.2477], ["Si", 0.5303, 0.271, 0.0806], ["Si", 0.1816, 0.8732, 0.2138], ["Si", 0.396, 0.6373, 0.8617], ["Si", 0.7815, 0.7703, 0.8764], ["Si", 0.2586, 0.8202, 0.7578], ["O", 0.6403, 0.9738, 0.2925], ["O", 0.4634, 0.371, 0.3648]]}, "run_times": ["r²SCAN and HSE06 on the channel's crystal in our DFT code (8 atoms): 8 s on 16 vCPUs (Intel Xeon).", "melt, quench and vibrations of the glass with PET-MAD, 6 runs (122 atoms): 1,473 to 1,569 s each on 4 vCPUs (Intel Xeon).", "r²SCAN relaxation of the glass in our DFT code, 6 runs (122 atoms): 117 to 403 s each on 16 vCPUs (AMD EPYC, Intel Xeon).", "levels of the glass in our DFT code, once with HSE06 and twice with dielectric-dependent PBE0, 6 runs (122 atoms): 204 to 504 s each on 16 vCPUs (Intel Xeon).", "melt and quench of the insulator on the channel with PET-MAD, 10 runs (294 atoms): 1,216 to 2,300 s each on 16 vCPUs (AMD EPYC, Intel Xeon).", "r²SCAN relaxation of the stack in our DFT code, 10 runs (390 atoms): 156 to 381 s each on 16 vCPUs (AMD EPYC, Intel Xeon)."]}